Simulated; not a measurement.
{"formula": "Ag3As11", "space_group": "Cm", "property": "orbital make-up of the electronic states", "method": {"name": "r²SCAN+rVV10, with Löwdin's projections of the states", "program": "our DFT code", "known_error": "In our tests on 61 crystals, our DFT code and VASP agreed within 0.05 eV on a centre and 1 point on a share nine times in ten, but another choice of orbitals often changes a share by 10 to 60% of itself, and typically moves a centre by 0.1 eV, or by 0.3 for an early metal's d and 0.7 for a metal's p."}, "notes": ["Our DFT code projects the states on free atoms' orbitals, made orthogonal by Löwdin's method, and our own script averages over energy, so counts and shares are approximate.", "A shell's centre is the mean energy of the middle 80% of its filled states, over all its element's atoms, and its marks are the means around their 10% and 90% points. Its count includes its share of the bonds, so a formally empty shell has one too.", "Energies are from the valence-band top, and states are counted down to −12 eV, or −17 for As 4s and As 4p. A shell may have gaps between its marks, so its centre is a mean and needn't be a level. Weight in a distant band can pull a mark far out, and the centre too.", "The shares of the highest filled and the lowest empty state are means over any states that are degenerate with them. Those within 0.3 eV can differ, since a flatter band nearby can outweigh that state.", "The rest of the states lies in shells that aren't named, such as most elements' outer s, or in no orbital, as between the atoms. Most metals' empty p shells aren't projected on, so their neighbours' counts and shares take in part of that weight."], "caution": "The crystal's structure or ground state is in some doubt; see the notes after the results.", "structure": {"cell": {"a": 14.088, "b": 8.021, "c": 6.984, "beta": 119.92}, "sites": [["Ag", "2a", 0, 0, 0], ["Ag", "2a", 0.302, 0, 0.8319], ["Ag", "2a", 0.6154, 0, 0.8458], ["As", "2a", 0.1081, 0, 0.788], ["As", "2a", 0.5123, 0, 0.0685], ["As", "2a", 0.7876, 0, 0.7892], ["As", "4b", 0.0163, 0.2417, 0.5615], ["As", "4b", 0.0729, 0.2441, 0.2815], ["As", "4b", 0.267, 0.2619, 0.5573], ["As", "4b", 0.3279, 0.345, 0.2991]], "relaxed_in": "r²SCAN+rVV10", "starting_structure": "a calculated one from the Open Quantum Materials Database"}, "values": {"filled_shells": {"Ag 4d": {"electrons_per_atom": 9.8, "centre_eV": -4.36, "lower_mark_eV": -5.2, "upper_mark_eV": -2.9}, "As 4s": {"electrons_per_atom": 1.7, "centre_eV": -11.11, "lower_mark_eV": -14.2, "upper_mark_eV": -4.9}, "As 4p": {"electrons_per_atom": 3.4, "centre_eV": -3.72, "lower_mark_eV": -8.8, "upper_mark_eV": -1.0}}, "shares_within_0.3_eV_of_the_valence_band_top_percent": {"As 4p": 71, "Ag 4d": 12, "As 4s": 7, "the rest": 9}, "shares_within_0.3_eV_of_the_conduction_band_bottom_percent": {"As 4p": 69, "As 4s": 22, "Ag 4d": 2, "the rest": 7}, "shares_of_the_highest_filled_state_percent": {"As 4p": 66, "Ag 4d": 13, "As 4s": 9, "the rest": 12}, "shares_of_the_lowest_empty_state_percent": {"As 4p": 70, "As 4s": 22, "Ag 4d": 1, "the rest": 7}}, "ground_state": {"method": "r²SCAN+rVV10", "program": "our DFT code", "energy_above_hull_meV_per_atom": 45, "magnetic_order": "none"}, "notes_on_the_results": {"notes": ["The remaining notes are on the crystal's structure and ground state.", "In r²SCAN+rVV10, a gap as narrow as this crystal's is often half the real one, or less."]}, "run_times": {"this_property": ["Our DFT code, r²SCAN+rVV10 single point with density of states (14 atoms, 5×5×5 k-mesh, 9×9×9 k-mesh for the density of states): 99 s on 16 vCPUs (AMD EPYC)."]}}